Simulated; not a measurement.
{"material": "amorphous C₇₈H₂₂ at 1.973 g/cm³", "family": "covalent amorphous films", "design": {"base": "C", "second": "H", "second_percent": 22, "third": null, "third_percent": 0, "fourth": null, "fourth_percent": 0, "packing": 66}, "nominal_atomic_percent": {"C": 78.0, "H": 22.0}, "method": "Learned potentials (NEPs) cooled 6 melts of about 118 atoms (starting temperature 4000 K) at 35 to 140 K/ps, at the design's density. Of several coolings of each, the amorphous one of lowest energy was annealed by the learned potential PET-MAD. The amorphous ones were 5 from NEP89. r²SCAN+rVV10 then relaxed each glass's atoms at 0 K. Springs hindered gas molecules from forming while it was hot, and where there is Si they also hinder any O from bonding to C or H. The density is an input. So fast a quench leaves far more dangling bonds than a real film has, and the composition may really crystallise or unmix. VASP then calculated the cells in r²SCAN+rVV10 at one k-point, without spin. A cell counts as relaxed if no force is over 0.15 eV/Å. A learned potential proposes how the ions follow a strain or a field, and directions in which it slides are pinned. That can leave one cell's modulus a fifth too high. The moduli are Voigt's averages, an upper bound. Neighbours are counted within 0.4 Å of the sum of their covalent radii but not across four-membered rings, and their means are over the atoms other than hydrogen. The mean bond length averages each kind of bond's median, and leaves out bonds to hydrogen. The formation energy is from the elements' crystals and molecules, whose runs had their own cutoff and k-meshes, with no correction. The electrons' responses are plain r²SCAN's. The spectrum is of independent electrons on a finer mesh, with the empty bands raised by HSE06's shift. The index is at 633 nm, from ε∞ in a finite field, with that spectrum's dispersion. A defect's absorption can pull a cell's index below √ε∞.", "check_against_measurements": {"summary": "Against measurements on deposited films, at their measured densities, this method's mean error, and its root-mean-square error in a change, were: Young's modulus 15% high and 31% (9 cases, and 4 with no value); index 31% high and 76% (10 cases, and 7 with no value); dielectric constant κ 4% low and 23% (13 cases, and 1 with no value). Over amorphous materials of all sorts, they were 1% high and 2% for 50 bond lengths, and 1% high and 13% for 53 coordination numbers. The index did no better than predicting no change. No formation energy or thermal conductivity was compared.", "properties": {"Young's modulus": {"bar": "missed, with an error in a change of 31%, against a bar of 22% and 143% for predicting no change", "least_change_taken_as_resolved": "37%"}, "dielectric constant κ": {"bar": "missed, with an error in a change of 23%, against a bar of 15% and 40% for predicting no change", "least_change_taken_as_resolved": "27%"}, "mean bond length": {"bar": "missed, with an error in a change of 2.7% among films, against a bar of 2% and 22% for predicting no change", "least_change_taken_as_resolved": "4%"}, "mean coordination number": {"bar": "missed, with an error in a change of 13% (15% among films), against a bar of 10% and 69% for predicting no change", "least_change_taken_as_resolved": "17%"}}, "failed": {"refractive index": "an error in a change of 76%, against a bar of 3.5% and 18% for predicting no change"}}, "caution": "Some of these results are doubtful; see the notes after them.", "density_g_per_cm3": {"mean": 1.973, "standard_error": 0.0, "cells": 5}, "youngs_modulus_gpa": {"mean": 168.463, "standard_error": 2.586, "cells": 5}, "mean_coordination": {"mean": 3.148, "standard_error": 0.01, "cells": 5}, "mean_bond_length_angstrom": {"mean": 1.435, "standard_error": 0.003, "cells": 5}, "formation_energy_ev_per_atom": {"mean": 0.341, "standard_error": 0.014, "cells": 5}, "pressure_gpa": {"mean": 3.777, "standard_error": 0.874, "cells": 5}, "reuss_lower_bound_on_youngs_modulus_gpa": 130.616, "neighbours": {"C": {"C": {"number": 2.863, "median_distance_angstrom": 1.435}, "H": {"number": 0.284, "median_distance_angstrom": 1.087}}, "H": {"C": {"number": 1.008, "median_distance_angstrom": 1.087}}}, "notes_on_the_results": {"remarks": ["1 of the 6 melts ended with crystallites or stacked layers, and is left out.", "Cell 2 gave no response to a field. Its gap in r²SCAN is under 0.25 eV, which is too narrow for a finite field.", "Cell 3 gave no response to a field. Its gap in r²SCAN is under 0.25 eV, which is too narrow for a finite field.", "Cell 4 gave no response to a field. Its gap in r²SCAN is under 0.25 eV, which is too narrow for a finite field.", "HSE06's highest filled and lowest empty levels at Γ, which may be a defect's, lie 0.26, 0.55, 0.48 eV apart in the cells. It puts the six levels on each side of the gap 0.50 eV further apart, on average, than r²SCAN does."]}, "run_times": ["melt and quenches on learned NEPs in LAMMPS, and an anneal on PET-MAD-S 1.6, 6 runs (118 to 119 atoms): 5,817 to 6,933 s each on 4 vCPUs (AMD EPYC).", "r²SCAN+rVV10 relaxation in VASP, 5 runs (118 to 119 atoms): 327 to 442 s each on 16 vCPUs (AMD EPYC).", "a step, with no result, 3 runs: 33 to 82 s each on 16 vCPUs (AMD EPYC, Intel Xeon).", "r²SCAN+rVV10 elastic constants in VASP, 5 runs (118 to 119 atoms): 574 to 1,176 s each on 16 vCPUs (AMD EPYC, Intel Xeon).", "HSE06 levels in VASP, 3 runs (118 atoms): 53 to 118 s each on 16 vCPUs (AMD EPYC).", "r²SCAN optical spectrum in VASP, 3 runs (118 atoms): 353 to 393 s each on 16 vCPUs (AMD EPYC)."]}